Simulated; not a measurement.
{"formula": "NaVO(PO4)", "space_group": "Pnma", "property": "band gap and magnetic moments under pressure", "method": {"name": "r²SCAN+U (U = 1 eV on V), from cells of slightly less and more volume with the shape and atoms relaxed, at 0 K", "program": "dft", "known_error": "In our tests of r²SCAN on nine mostly stiff crystals without moments, the gap's dE/d ln V was on average 1.0 eV from the measured one and its dE/dP 7 meV per GPa, though a soft crystal's error per GPa can be many times that, and those tests say nothing of a magnet's slopes."}, "notes": ["The remaining notes are on the crystal's structure and ground state.", "r²SCAN+U can choose the wrong magnetic order, or give one to a crystal that really has none.", "A U can give moments to a compound with one d electron that really has none, as it does the metal SrVO₃, and VO₂, whose ions really pair."], "values": {"gap_slope_with_pressure_meV_per_GPa": -34.3, "gap_slope_with_log_volume_eV": 3.17, "least_direct_gap_slope_with_log_volume_eV": 3.01, "log_moment_slope_with_log_volume": 0.23, "hydrostatic_bulk_modulus_GPa": 92.4}, "structure": {"cell": {"a": 7.404, "b": 6.387, "c": 7.692}, "sites": [["Na", "4a", 0, 0, 0], ["V", "4c", 0.1726, 0.25, 0.2871], ["P", "4c", 0.3773, 0.25, 0.8933], ["O", "4c", 0.057, 0.25, 0.5081], ["O", "4c", 0.2168, 0.25, 0.022], ["O", "4c", 0.3925, 0.25, 0.3233], ["O", "8d", 0.1343, 0.5576, 0.2726]], "relaxed_in": "r²SCAN+U (U = 1 eV on V)", "starting_structure": "a calculated one from the Materials Project"}, "ground_state": {"method": "r²SCAN+U", "program": "dft", "energy_above_hull_meV_per_atom": 32, "band_gap_eV": 1.75, "magnetic_order": "antiferromagnetic"}, "notes_on_the_results": {"notes": ["With 2% less and more volume (steps of 0.02 in ln V), and the shape and atoms relaxed, in the same magnetic order, the pressure changes by +2.03 and −1.67 GPa, which is a bulk modulus of 92.4 GPa. Each 1% of volume changes a by 0.68%, b by 0.15% and c by 0.17%.", "The r²SCAN+U gap changes by −66 meV when squeezed and by +61 meV when stretched, so dE/d ln V is 3.17 eV and dE/dP is −34.3 meV per GPa.", "The least direct gap changes by −62 meV when squeezed and by +58 meV when stretched, so its dE/d ln V is 3.01 eV and its dE/dP is −32.6 meV per GPa.", "The integral of the spin density's size, which is 0.16 μB per atom, changes by −0.50% when squeezed and by +0.43% when stretched, so d ln m/d ln V is 0.23.", "The remaining notes are on the crystal's structure and ground state.", "The crystal lies 32 meV per atom above another structure of this formula, a measured one (COD 8104522) in space group P2_1/c."]}, "run_times": {"this_property": ["r²SCAN+U relaxation in a fixed cell, 8 runs (32 atoms, 120 k-points, spin-polarised): from 53 s (4 steps) to 4.1 min (6 steps) on 16 vCPUs, summing to 13 min.", "r²SCAN+U single point with band energies, 3 runs (32 atoms, 120 k-points, spin-polarised): from 34 s to 79 s (both of those: bands at 48 k-points) on 16 vCPUs, summing to 2.5 min.", "Together these used 4.2 vCPU-hours."]}}